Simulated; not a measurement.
{"reaction": "WEt6 → WHEt5 + C2H4", "what": "β-Hydride elimination from Et in hexaethyltungsten, in the gas", "ligands": {"Et": "ethyl"}, "about": "Each species is calculated as one uncharged molecule in vacuum, in its lowest form found, whatever its form in a real solid, liquid or vapour. Molecules are chosen to fill series, and some have never been made.", "series": ["β-Hydride elimination from X in WX6, in the gas"], "method": {"program": "The DFT code, in Gaussian basis sets, with all electrons and scalar relativity (X2C).", "structures": "Shapes, conformers and spins were searched with the learned potential OrbMol-v2. The lowest few of each spin were then relaxed in PBE0-D3(BJ), which also gave the harmonic vibrations. That used x2c-TZVPPall on C and H, and the energies' basis on other atoms.", "energies": "Single points on those structures, each with a search for lower electronic states, in x2c-TZVPPall (quadruple zeta from K on) with added diffuse functions, and with no counterpoise correction. Open shells are unrestricted, and so is a singlet where that lowers it. Each species has the spin that is lowest in ωB97M-V, which is the main method. ωB97M(2) is a double hybrid.", "CCSD(T)": "On restricted Hartree–Fock orbitals, in x2c-TZVPPall, plus MP2's change on going to x2c-QZVPPall with added diffuse functions. Hf to Hg instead have cc-pwCVTZ-PP and cc-pwCVQZ-PP, with core potentials. The valence is correlated, with any shells just under it, and the rest is frozen. It isn't extrapolated to a complete basis.", "thermal_terms": "An ideal gas at 1 bar, of rigid rotors with PBE0-D3(BJ)'s unscaled harmonic vibrations. The entropy of modes under about 100 cm⁻¹ is damped by Grimme's formula. Only one conformer counts, so entropies and free energies of floppy molecules are rough. All the methods share these terms, and the spin–orbit shift.", "charges_and_bond_orders": "Intrinsic charges and spin populations come from the DFT code's own form of intrinsic atomic orbitals, and bond orders are Wiberg–Mayer indices in similar orbitals.", "spin_orbit_coupling": "Its shift is that of self-consistent two-component PBE0, in a triple-zeta basis with spin–orbit core potentials on heavy atoms. A light degenerate radical has its first-order lowering instead, and a free F, Cl or Br atom has its hydride's shift plus that lowering (an atom's from the DFT code's built-in PBE atom)."}, "check_against_measurements": "This kind of step is unchecked, as the check had no such case. On 16 measured enthalpies of reductive elimination (of H2, CH4, SiH4 or a halogen, mostly from groups 13 and 14), ωB97M-V is off by a mean of 11 kJ/mol (3.7%), and passes the marks that were set beforehand.", "check_of_the_search": "Of 139 random reactions that were searched again, with 2.5 times the effort and other random starts, 0 of 263 species and 2 of 32 saddles came out over 4 kJ/mol lower. The largest fall in a barrier was 41 kJ/mol (13%). The reaction enthalpies moved by a mean of 0.1 kJ/mol (0.04%). That leaves out 1 whose repeat hadn't ended.", "products_less_reactants": {"enthalpy_at_298_K_kJ_per_mol": {"ωB97M-V": 66.5, "PBE0-D3(BJ)": 71.7, "r²SCAN-D4": 67.7, "ωB97M(2)": 70.9, "CCSD(T)": 65.5}, "agreement": "The 5 values agree on its sign. They span 6 kJ/mol, or 9% of ωB97M-V's.", "its_parts_kJ_per_mol": {"ωB97M-V electronic energy": 80.7, "spin–orbit shift": 0.2, "PBE0-D3(BJ) zero-point energy": -18.1, "heating to 298 K": 3.7}, "PBE0-D3(BJ)_entropy_at_298_K_J_per_mol_K": 180, "ωB97M-V_Gibbs_energy_at_1_bar_kJ_per_mol": {"298 K": 13, "500 K": -23, "700 K": -57}, "D3(BJ)_dispersion's_part_of_PBE0's_value_kJ_per_mol": 23.2}, "barrier": {"path": "One step, in the reactant's spin, in which a hydrogen moves from the ligand's β carbon to the centre, through a four-membered ring. No other mechanism was searched, and one may be faster.", "no_result": "The learned potential OrbMol-v2 found a saddle point, but neither PBE0-D3(BJ) nor ωB97M-V gave one from it that joins these reactants and products. That doesn't show that there is none."}, "species": [{"species": "WEt6", "name": "hexaethyltungsten", "formula": "C12H30W", "spin": "singlet", "starts_relaxed": {"by the learned potential": 52, "by DFT, until clearly higher": 3}, "in_PBE0-D3(BJ)": {"bonds_to_the_centre": [{"ligand": "Et", "count": 1, "distances_Å": {"W–C": 2.204}, "bond_order": 0.81, "relaxed_force_constant_N_per_m": 167, "ligand's_intrinsic_charge_e": -0.24}, {"ligand": "Et", "count": 3, "distances_Å": {"W–C": 2.168}, "bond_order": 0.83, "relaxed_force_constant_N_per_m": 174, "ligand's_intrinsic_charge_e": -0.27}, {"ligand": "Et", "count": 2, "distances_Å": {"W–C": 2.152}, "bond_order": 0.83, "relaxed_force_constant_N_per_m": 173, "ligand's_intrinsic_charge_e": -0.26}], "angles_degrees": {"C–W–C": [76, 77, 78, 79, 80, 85, 89, 103, 113, 124, 128, 139, 145, 147]}, "centre's_charge_e": {"intrinsic": 1.37, "Bader": 2.08}, "dipole_moment_D": 1.08, "highest_filled_level_eV": -6.4, "orbital_gap_eV": 4.7, "zero_point_energy_kJ_per_mol": 1029.2, "entropy_at_298_K_J_per_mol_K": 592, "strongest_harmonic_infrared_bands_[cm⁻¹,km/mol]": [[419, 64], [3033, 211], [3091, 95], [3116, 67], [3132, 67]], "atoms_Å": "W 0.000 0.000 0.000; C -2.798 -0.015 1.128; C -2.175 -0.258 -0.244; H -2.318 -0.599 1.917; H -2.757 1.032 1.427; H -3.854 -0.307 1.124; H -2.442 -1.254 -0.590; H -2.598 0.448 -0.960; C 2.703 1.494 -0.706; C 1.926 0.207 -0.972; H 2.781 1.732 0.356; H 2.238 2.349 -1.203; H 3.724 1.417 -1.093; H 1.953 -0.006 -2.039; H 2.438 -0.639 -0.486; C -1.240 -3.056 0.635; C -0.281 -1.929 0.952; H -2.265 -2.794 0.906; H -0.983 -3.949 1.213; H -1.239 -3.348 -0.415; H -0.308 -1.761 2.031; H 0.753 -2.254 0.732; C -1.694 2.805 -0.581; C -0.665 2.035 0.221; H -2.707 2.466 -0.359; H -1.546 2.701 -1.659; H -1.659 3.874 -0.353; H 0.335 2.471 0.045; H -0.848 2.176 1.292; C 2.144 -0.540 2.398; C 0.983 0.302 1.897; H 2.521 -0.179 3.359; H 2.983 -0.520 1.698; H 1.860 -1.585 2.539; H 0.176 0.316 2.642; H 1.311 1.347 1.823; C -0.480 -0.024 -2.500; C -0.155 -1.275 -1.750; H -1.490 -0.011 -2.906; H 0.253 0.253 -3.258; H -0.475 0.888 -1.814; H -0.961 -1.996 -1.758; H 0.781 -1.747 -2.040"}}, {"species": "WHEt5", "name": "pentaethylhydridotungsten", "formula": "C10H26W", "spin": "singlet", "starts_relaxed": {"by the learned potential": 52, "by DFT, until clearly higher": 3}, "in_PBE0-D3(BJ)": {"bonds_to_the_centre": [{"ligand": "H", "count": 1, "distances_Å": {"W–H": 1.676}, "bond_order": 0.8, "relaxed_force_constant_N_per_m": 231, "ligand's_intrinsic_charge_e": -0.1}, {"ligand": "Et", "count": 1, "distances_Å": {"W–C": 2.16}, "bond_order": 0.85, "relaxed_force_constant_N_per_m": 196, "ligand's_intrinsic_charge_e": -0.2}, {"ligand": "Et", "count": 2, "distances_Å": {"W–C": 2.142}, "bond_order": 0.81, "relaxed_force_constant_N_per_m": 182, "ligand's_intrinsic_charge_e": -0.29}, {"ligand": "Et", "count": 1, "distances_Å": {"W–C": 2.118}, "bond_order": 0.91, "relaxed_force_constant_N_per_m": 204, "ligand's_intrinsic_charge_e": -0.23}, {"ligand": "Et", "count": 1, "distances_Å": {"W–C": 2.175}, "bond_order": 0.81, "relaxed_force_constant_N_per_m": 196, "ligand's_intrinsic_charge_e": -0.13}], "angles_degrees": {"C–W–C": [78, 79, 81, 91, 112, 120, 126, 128, 143], "C–W–H": [68, 70, 73, 132, 138]}, "centre's_charge_e": {"intrinsic": 1.22, "Bader": 2.0}, "dipole_moment_D": 1.17, "highest_filled_level_eV": -6.7, "orbital_gap_eV": 5.39, "zero_point_energy_kJ_per_mol": 877.0, "entropy_at_298_K_J_per_mol_K": 552, "strongest_harmonic_infrared_bands_[cm⁻¹,km/mol]": [[2032, 70], [2956, 53], [3033, 185], [3089, 59], [3133, 74]], "atoms_Å": "W 0.000 0.000 0.000; H -1.001 -1.338 -0.124; C 1.898 -0.922 -2.239; C 0.454 -1.116 -1.793; H 2.601 -1.175 -1.440; H 2.112 0.101 -2.550; H 2.136 -1.576 -3.084; H -0.238 -0.732 -2.553; H 0.254 -2.181 -1.699; C -0.314 1.823 -2.685; C 0.347 1.643 -1.330; H -1.387 1.621 -2.650; H 0.118 1.150 -3.428; H -0.190 2.841 -3.065; H 1.427 1.799 -1.420; H 0.003 2.443 -0.651; C 2.832 0.943 0.957; C 1.385 0.824 1.416; H 3.285 -0.041 0.810; H 3.443 1.467 1.699; H 2.931 1.488 0.018; H 0.947 1.832 1.521; H 1.349 0.374 2.409; C -3.057 -0.046 1.140; C -1.980 0.666 0.347; H -3.213 -1.058 0.763; H -4.014 0.481 1.092; H -2.790 -0.128 2.197; H -2.299 0.775 -0.704; H -1.848 1.696 0.716; C -0.050 -1.653 1.986; C 0.915 -1.783 0.847; H -0.770 -2.466 2.042; H -0.705 -0.731 1.865; H 0.418 -1.484 2.957; H 0.801 -2.704 0.286; H 1.955 -1.650 1.138"}}, {"species": "C2H4", "name": "ethylene", "formula": "C2H4", "smiles": "C=C", "spin": "singlet"}], "run_times": ["search over shapes, conformers and spins, with the learned potential OrbMol-v2, 3 runs (6 to 43 atoms): 14 to 1,096 s each on 4 vCPUs (AMD EPYC).", "PBE0-D3(BJ) relaxations and vibrations, in the DFT code, 2 runs (37 to 43 atoms): 663 to 927 s each on 16 vCPUs (AMD EPYC).", "single points in four functionals, with PBE0's charges and bond orders, in the DFT code, 2 runs (37 to 43 atoms): 249 to 438 s each on 16 vCPUs (AMD EPYC).", "PBE0-D3(BJ) relaxations and vibrations, in the DFT code (6 atoms): 10 s on 4 vCPUs (AMD EPYC).", "single points in four functionals, with PBE0's charges and bond orders, in the DFT code (6 atoms): 17 s on 4 vCPUs (AMD EPYC).", "PBE0 single points without and with spin–orbit coupling, in the DFT code, 2 runs (37 to 43 atoms): 43 to 63 s each on 16 vCPUs (AMD EPYC).", "CCSD(T) in a triple-zeta basis, and MP2 in a quadruple-zeta one, in the DFT code (43 atoms): 238 s on one H100.", "CCSD(T) in a triple-zeta basis, and MP2 in a quadruple-zeta one, in the DFT code (37 atoms): 120 s on one H200.", "PBE0 single points without and with spin–orbit coupling, in the DFT code (6 atoms): 3 s on 4 vCPUs (AMD EPYC).", "CCSD(T) in a triple-zeta basis, and MP2 in a quadruple-zeta one, in the DFT code (6 atoms): 5 s on 4 vCPUs (AMD EPYC).", "search for the saddle point, with the learned potential OrbMol-v2 (43 atoms): 2,182 s on 4 vCPUs (AMD EPYC).", "PBE0-D3(BJ) saddle search and vibrations, in the DFT code (43 atoms): 2,027 s on 16 vCPUs (AMD EPYC).", "ωB97M-V saddle search, relaxations and vibrations, in the DFT code (43 atoms): 734 s on 32 vCPUs (AMD EPYC)."]}